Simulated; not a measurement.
{"formula": "ScHf3Al8", "space_group": "P3m1", "property": "orbital make-up of the electronic states", "method": {"name": "r²SCAN, with Löwdin's projections of the states", "program": "our DFT code", "known_error": "In our tests on 61 crystals, our DFT code and VASP agreed within 0.05 eV on a centre and 1 point on a share nine times in ten, but another choice of orbitals often changes a share by 10 to 60% of itself, and typically moves a centre by 0.1 eV, or by 0.3 for an early metal's d and 0.7 for a metal's p."}, "notes": ["Our DFT code projects the states on free atoms' orbitals, made orthogonal by Löwdin's method, and our own script averages over energy, so counts and shares are approximate.", "A shell's centre is the mean energy of the middle 80% of its filled states, over all its element's atoms, and its marks are the means around their 10% and 90% points. Its count includes its share of the bonds, so a formally empty shell has one too.", "Energies are from the Fermi level, and states are counted down to −17 eV. A shell may have gaps between its marks, so its centre is a mean and needn't be a level. Weight in a distant band can pull a mark far out, and the centre too.", "Densities of states are of both spins, and are converged to about 5%, except beside narrow peaks and in dips. Those at the Fermi level are averaged over about 0.1 eV, so beside a steep edge they take in its tail.", "The rest of the states lies in shells that aren't named, such as most elements' outer s, or in no orbital, as between the atoms. Most metals' empty p shells aren't projected on, so their neighbours' counts and shares take in part of that weight.", "The d shell of Sc is wide enough to take in part of the neighbours' states, so its weight in the filled states and at the Fermi level can be too high.", "These states are calculated without spin–orbit coupling, which would split Hf 5d."], "values": {"filled_shells": {"Sc 3d": {"electrons_per_atom": 1.9, "centre_eV": -1.58, "lower_mark_eV": -4.9, "upper_mark_eV": -0.3}, "Hf 5d": {"electrons_per_atom": 3.2, "centre_eV": -1.89, "lower_mark_eV": -5.4, "upper_mark_eV": -0.3}, "Al 3p": {"electrons_per_atom": 2.3, "centre_eV": -3.83, "lower_mark_eV": -8.0, "upper_mark_eV": -1.1}}, "states_at_the_fermi_level_per_eV_per_atom": 0.41, "mean_states_per_eV_per_atom_in_ranges_from_the_fermi_level": {"−1.5 to 0 eV": 0.54, "−0.3 to 0 eV": 0.42, "0 to 0.3 eV": 0.3, "0 to 1.5 eV": 0.48}, "shares_at_the_fermi_level_percent": {"Hf 5d": 58, "Sc 3d": 17, "Al 3p": 15, "the rest": 11}, "states_at_the_fermi_level_per_eV_per_atom_of_its_element": {"Sc 3d": 0.82, "Hf 5d": 0.95, "Al 3p": 0.09}}, "structure": {"cell": {"a": 5.249, "c": 8.685}, "sites": [["Sc", "1a", 0, 0, 0], ["Hf", "1a", 0, 0, 0.3699], ["Hf", "1b", "1/3", "2/3", 0.4996], ["Hf", "1b", "1/3", "2/3", 0.8661], ["Al", "1c", "2/3", "1/3", 0.4343], ["Al", "1c", "2/3", "1/3", 0.9339], ["Al", "3d", 0.4958, 0.5042, 0.1862], ["Al", "3d", 0.8372, 0.1628, 0.6825]], "relaxed_in": "r²SCAN", "starting_structure": "a calculated one from the Alexandria database"}, "ground_state": {"method": "r²SCAN", "program": "our DFT code", "energy_above_hull_meV_per_atom": 9, "magnetic_order": "none"}, "notes_on_the_results": {"notes": ["Within 1.5 eV of the Fermi level the density of states, per eV and atom and averaged over about 0.1 eV, is highest (0.66) at +1.00 eV. Within 1.5 eV of the Fermi level it is lowest (0.21) at +0.25 eV."]}, "run_times": {"this_property": ["Our DFT code, r²SCAN single point with density of states (12 atoms, 256 k-points, 1,800-point k-mesh for the density of states): 31 s on 16 vCPUs (AMD EPYC)."]}}